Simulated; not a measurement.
{"formula": "Zn(H2PO2)2·H2O", "space_group": "P2_1/c", "property": "band gap under pressure", "method": {"name": "r²SCAN, from cells of slightly less and more volume with the shape and atoms relaxed, at 0 K", "program": "dft", "known_error": "In our tests of r²SCAN on nine mostly stiff crystals without moments, the gap's dE/d ln V was on average 1.0 eV from the measured one and its dE/dP 7 meV per GPa, though a soft crystal's error per GPa can be many times that."}, "notes": ["The remaining notes are on the crystal's structure and ground state.", "The gap in r²SCAN is typically 20 to 30% too narrow, by our tests."], "caution": "Some of these results are doubtful; see the notes after them.", "structure": {"cell": {"a": 7.625, "b": 7.512, "c": 10.399, "beta": 105.15}, "sites": [["Zn", "4e", 0.1957, 0.0406, 0.1031], ["H", "4e", 0.1268, 0.6054, 0.1691], ["H", "4e", 0.1718, 0.0848, 0.4159], ["H", "4e", 0.1766, 0.6988, 0.4205], ["H", "4e", 0.3862, 0.6611, 0.4575], ["H", "4e", 0.4077, 0.1439, 0.8067], ["H", "4e", 0.3726, -0.0146, 0.6213], ["P", "4e", 0.0366, 0.1967, 0.34], ["P", "4e", 0.4704, 0.1306, 0.6911], ["O", "4e", 0.0348, 0.1332, 0.9196], ["O", "4e", 0.0626, 0.2197, 0.2011], ["O", "4e", 0.2798, 0.6635, 0.4933], ["O", "4e", 0.329, 0.5887, 0.7734], ["O", "4e", 0.417, 0.2016, 0.1075]], "relaxed_in": "r²SCAN", "starting_structure": "a measured one from the Crystallography Open Database"}, "values": {"gap_slope_with_pressure_meV_per_GPa": 4.5, "gap_slope_with_log_volume_eV": -0.15, "least_direct_gap_slope_with_log_volume_eV": -0.55, "hydrostatic_bulk_modulus_GPa": 34.4}, "ground_state": {"method": "r²SCAN", "program": "dft", "energy_above_hull_meV_per_atom": 39, "band_gap_eV": 5.5, "magnetic_order": "none"}, "notes_on_the_results": {"notes": ["With 2% less and more volume (steps of 0.02 in ln V), and the shape and atoms relaxed, the pressure changes by +0.72 and −0.65 GPa, which is a bulk modulus of 34.4 GPa. Each 1% of volume changes a by 0.15%, b by 0.57% and c by 0.22%, and the angles too.", "The r²SCAN gap changes by +5 meV when squeezed and by −1 meV when stretched, so dE/d ln V is −0.15 eV and dE/dP is 4.5 meV per GPa. The two sides differ, so that slope is rough.", "The least direct gap changes by +13 meV when squeezed and by −9 meV when stretched, so its dE/d ln V is −0.55 eV and its dE/dP is 16.1 meV per GPa.", "A slope of under 1 eV in the volume is within the method's error, so even its sign is unsure."]}, "run_times": {"this_property": ["r²SCAN relaxation in a fixed cell, 9 runs (56 atoms, 72 k-points): from 32 s (4 steps) to 74 s (9 steps) on 16 vCPUs (AMD EPYC), summing to 7.5 min.", "r²SCAN single point with band energies, 3 runs (56 atoms, 18 k-points, bands at 43 k-points): 18 to 21 s each on 16 vCPUs (AMD EPYC), summing to 58 s.", "Together these used 2.3 vCPU-hours."]}}